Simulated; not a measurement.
{"formula": "Na3Y(CO3)3", "space_group": "Ama2", "property": "band gap under pressure", "method": {"name": "r²SCAN, from cells of slightly less and more volume with the shape and atoms relaxed, at 0 K", "program": "dft", "known_error": "In our tests of r²SCAN on nine mostly stiff crystals without moments, the gap's dE/d ln V was on average 1.0 eV from the measured one and its dE/dP 7 meV per GPa, though a soft crystal's error per GPa can be many times that."}, "notes": ["The remaining notes are on the crystal's structure and ground state.", "The gap in r²SCAN is typically 20 to 30% too narrow, by our tests."], "structure": {"cell": {"a": 9.85, "b": 10.883, "c": 7.03}, "sites": [["Na", "4a", 0, 0, 0], ["Na", "4b", 0.25, 0.0189, 0.3154], ["Na", "4b", 0.25, 0.2967, 0.4292], ["Y", "4b", 0.25, 0.2281, 0.9279], ["C", "4b", 0.25, 0.0129, 0.7019], ["C", "8c", 0.0016, 0.293, 0.7553], ["O", "4b", 0.25, 0.0116, 0.888], ["O", "4b", 0.25, 0.1183, 0.6208], ["O", "4b", 0.25, 0.4126, 0.1079], ["O", "8c", 0.0135, 0.191, 0.8434], ["O", "8c", 0.1099, 0.3586, 0.732], ["O", "8c", 0.1139, 0.1686, 0.1957]], "relaxed_in": "r²SCAN", "starting_structure": "a measured one from the Crystallography Open Database"}, "values": {"gap_slope_with_pressure_meV_per_GPa": 45.5, "gap_slope_with_log_volume_eV": -3.13, "least_direct_gap_slope_with_log_volume_eV": null, "hydrostatic_bulk_modulus_GPa": 68.7}, "ground_state": {"method": "r²SCAN", "program": "dft", "energy_above_hull_meV_per_atom": 0, "band_gap_eV": 5.71, "magnetic_order": "none"}, "notes_on_the_results": {"notes": ["With 2% less and more volume (steps of 0.02 in ln V), and the shape and atoms relaxed, the pressure changes by +1.44 and −1.31 GPa, which is a bulk modulus of 68.7 GPa. Each 1% of volume changes a by 0.19%, b by 0.25% and c by 0.56%.", "The r²SCAN gap changes by +62 meV when squeezed and by −63 meV when stretched, so dE/d ln V is −3.13 eV and dE/dP is 45.5 meV per GPa.", "The least direct gap is given no slope, since the cell folds the bands of a smaller one."]}, "run_times": {"this_property": ["r²SCAN relaxation in a fixed cell, 6 runs (32 atoms, 108 k-points): from 20 s (2 steps) to 49 s (5 steps) on 16 vCPUs, summing to 3.6 min.", "r²SCAN single point with band energies, 3 runs (32 atoms, 32 k-points, bands at 23 k-points): 10 to 13 s each on 16 vCPUs (AMD EPYC), summing to 35 s.", "Together these used 66 vCPU-minutes."]}}